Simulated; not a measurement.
{"formula": "TlCaVF6", "space_group": "Imma", "property": "band gap", "method": {"name": "HSE06, without phonons or spin–orbit coupling, but for the values that name the coupling", "program": "dft", "known_error": "In our tests on 44 magnetic insulators of 3d metals, HSE06 missed the measured gap, mostly an edge of absorption, by 0.7 eV on average, and was usually too wide."}, "notes": ["The least direct gap is taken within one spin.", "Excitations within a partly filled d shell can absorb light far below this gap.", "That is with the moments along c, and is only an estimate, since a magnet's band edges may be other states in the two methods.", "Coordinates of k are in the reciprocal axes of the conventional cell.", "The remaining notes are on the crystal's structure and ground state.", "r²SCAN+U can choose the wrong magnetic order, or give one to a crystal that really has none."], "caution": "The crystal's structure or ground state is in some doubt; see the notes after the results.", "structure": {"cell": {"a": 7.518, "b": 7.401, "c": 10.087}, "sites": [["Tl", "4e", 0, 0.25, 0.6446], ["Ca", "4c", 0.25, 0.25, 0.25], ["V", "4a", 0, 0, 0], ["F", "4e", 0, 0.25, 0.3642], ["F", "4e", 0, 0.25, 1.0724], ["F", "16j", 0.1801, -0.0282, 0.1314]], "relaxed_in": "r²SCAN+U (U = 1 eV on V)", "starting_structure": "a calculated one from the Alexandria database"}, "values": {"band_gap_eV": 3.61, "gap_type": "indirect", "valence_top_at": "zone-boundary point k = (0, 0, 1)", "conduction_bottom_at": "Γ", "least_direct_gap_eV": 3.68, "least_direct_gap_at": "zone-boundary point k = (0.5, 0, 0.5)", "band_gap_with_spin_orbit_eV": 3.6, "sizes_of_the_largest_moments_within_atomic_spheres_μB": {"V": 1.52}}, "ground_state": {"method": "r²SCAN+U", "program": "dft", "energy_above_hull_meV_per_atom": 41, "band_gap_eV": 1.87, "band_gap_with_spin_orbit_eV": 1.86, "magnetic_order": "ferromagnetic", "kind_of_order_is_decided_in_this_method": false}, "notes_on_the_results": {"notes": ["Both edges belong to the majority spin.", "The gap with spin–orbit coupling is HSE06's, less the 0.01 eV that the coupling takes from the gap in r²SCAN+U on this structure.", "The remaining notes are on the crystal's structure and ground state.", "The crystal's relaxation moved far from the starting structure.", "The magnetic order is undecided, since the lowest states are too close to rank with confidence.", "The gap depends on the order: in r²SCAN+U and on the same k-points, another state, with opposed spins and no net moment, has a gap that is 0.07 eV wider."]}, "run_times": {"this_property": ["HSE06 single point with band energies (18 atoms, 3×3×3 k-mesh, bands at 6 k-points, spin-polarised): 1.7 min on 16 vCPUs (Intel Xeon)."]}}